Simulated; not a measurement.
{"formula": "CaCo4O8", "space_group": "C2/m", "property": "magnetic ground state among collinear orders", "method": {"name": "r²SCAN+U (U = 2.3 eV on Co)", "program": "dft", "known_error": "On oxides and halides with a U in our tests, it told rightly whether a magnet has a net moment or is an antiferromagnet in 158 of 184, missed measured ordered moments by 0.3 μB on average, and gave an order to 10 of 11 that really have none. Its competing phases and elements may have used any of our builds. Put on one zero, their energies agreed within 0.13 meV per atom in nine of ten, but about one magnetic run in fifty ended in another state."}, "notes": ["The moments are spins alone, and a site's is that within a sphere whose radius is about 0.4 of its atom's shortest bond.", "A label such as Co1 counts that element's sites, in the structure's order.", "In our tests on oxides, the gap in r²SCAN with a U missed measured ones by 0.5 eV on average, and was about as often too wide as too narrow."], "caution": "Some of these results are doubtful; see the notes after them.", "structure": {"cell": {"a": 12.432, "b": 2.866, "c": 8.7, "beta": 129.83}, "sites": [["Ca", "2a", 0, 0, 0], ["Co", "4i", 0.1407, 0, 0.4676], ["Co", "4i", 0.3355, 0, 0.1786], ["O", "4i", 0.0456, 0, 0.7556], ["O", "4i", 0.299, 0, 0.9327], ["O", "4i", 0.3407, 0, 0.6614], ["O", "4i", 0.3701, 0, 0.4097]], "relaxed_in": "r²SCAN+U (U = 2.3 eV on Co)", "starting_structure": "a calculated one from the Materials Project"}, "values": {"magnetic_order": "antiferromagnetic", "kind_of_order_is_decided_in_this_method": true, "net_moment_μB_per_formula_unit": 0.0, "site_moments_μB": {"Co1": [0.17, -0.17], "Co2": [0.38, -0.38], "O4": [0.31, -0.31]}, "list_of_orders": [{"order": "spins opposed in all of the Co2–Co2 pairs at 2.79 Å, all at 4.25 Å and none at 6.46 Å (0.5 μB on only half of the Co)", "energy_meV_per_magnetic_atom": -11.2}, {"order": "spins opposed in all of the Co2–Co2 pairs at 2.79 Å, all at 4.25 Å and all at 6.46 Å (0.5 μB on only half of the Co)", "energy_meV_per_magnetic_atom": -11.0}, {"order": "spins opposed in none of the Co2–Co2 pairs at 2.79 Å, all at 4.25 Å and none at 6.46 Å (0.4 μB on only half of the Co)", "energy_meV_per_magnetic_atom": -9.6}, {"order": "parallel spins (0.5 μB on only half of the Co)", "energy_meV_per_magnetic_atom": 0}]}, "ground_state": {"method": "r²SCAN+U", "program": "dft", "energy_above_hull_meV_per_atom": 79}, "notes_on_the_results": {"notes": ["By their coarse meshes of k-points, the list's energies can be several meV off.", "The crystal's relaxation began in space group Cm with 13 atoms in the primitive cell, and ended within 0.03 Å of the higher symmetry of space group C2/m.", "Another structure of this formula, one from the Materials Project in space group C2/m too but 25% larger in volume, lies 41 meV per atom below the crystal.", "Spins are opposed in all of the Co2–Co2 pairs at 2.79 Å and in none at 2.87 Å. The spins form alternating (001) layers, 2.4 to 4.3 Å apart.", "No state is clearly lower than this one, of those found from 18 collinear starts. The list's distances and energies, per magnetic atom, are from rougher runs with fewer k-points, on the structure relaxed from parallel spins. The order that ends lowest has all of Co2–Co2 at 2.79 Å, all of Co1–Co1 at 2.79 Å, all of Co2–Co2 at 4.25 Å and none at 6.46 Å opposed. With the two compared states relaxed and with the full k-points, this state lies 17.2 meV per magnetic atom below parallel spins. The list leaves out further states, from −9.5 up. The atoms that count as magnetic here are half of the Co.", "The electrons with a U may settle in several states, and this is the lowest that a search found in this cell. A run that starts from free atoms' orbitals, with high parallel spins, ends instead in a metal with moments of 2.7 μB. That lies 187 meV per atom above the lowest state that a search of the orbitals finds, with both on a starting guess that a learned potential had relaxed and DFT hadn't."]}}